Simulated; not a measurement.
{"formula": "C4H8Br2CuN2O4", "space_group": "C2/c", "property": "orbital make-up of the electronic states", "method": {"name": "r²SCAN+rVV10, with Löwdin's projections of the states", "program": "our DFT code", "known_error": "In our tests on 61 crystals, our DFT code and VASP agreed within 0.05 eV on a centre and 1 point on a share nine times in ten, but another choice of orbitals often changes a share by 10 to 60% of itself, and typically moves a centre by 0.1 eV, or by 0.3 for an early metal's d and 0.7 for a metal's p."}, "notes": ["Our DFT code projects the states on free atoms' orbitals, made orthogonal by Löwdin's method, and our own script averages over energy, so counts and shares are approximate.", "A shell's centre is the mean energy of the middle 80% of its filled states, over all its element's atoms, and its marks are the means around their 10% and 90% points. Its count includes its share of the bonds, so a formally empty shell has one too.", "What a shell has below the lowest energy that is counted, as in the 2s bands of N, O and F, is left out, so its count can be short.", "Energies are from the valence-band top, and states are counted down to −12 eV. A shell may have gaps between its marks, so its centre is a mean and needn't be a level. Weight in a distant band can pull a mark far out, and the centre too.", "The shares of the highest filled and the lowest empty state are means over any states that are degenerate with them. Those within 0.3 eV can differ, since a flatter band nearby can outweigh that state.", "The rest of the states lies in shells that aren't named, such as most elements' outer s, or in no orbital, as between the atoms. Most metals' empty p shells aren't projected on, so their neighbours' counts and shares take in part of that weight.", "These states are calculated without spin–orbit coupling, which would split Br 4p.", "The remaining notes are on the crystal's structure and ground state.", "Without a U, the gap in r²SCAN+rVV10 of a compound with moments on an open d shell can be several times too narrow.", "r²SCAN+rVV10 can choose the wrong magnetic order, or give one to a crystal that really has none."], "values": {"filled_shells": {"N 2p": {"electrons_per_atom": 2.2, "centre_eV": -7.37, "lower_mark_eV": -9.8, "upper_mark_eV": -3.8}, "H 1s": {"electrons_per_atom": 0.5, "centre_eV": -7.3, "lower_mark_eV": -9.2, "upper_mark_eV": -5.2}, "Cu 3d": {"electrons_per_atom": 9.3, "centre_eV": -2.03, "lower_mark_eV": -3.9, "upper_mark_eV": -0.6}, "C 2p": {"electrons_per_atom": 2.5, "centre_eV": -5.78, "lower_mark_eV": -9.6, "upper_mark_eV": -2.1}, "O 2p": {"electrons_per_atom": 4.8, "centre_eV": -4.52, "lower_mark_eV": -8.7, "upper_mark_eV": -1.3}, "Br 4p": {"electrons_per_atom": 5.6, "centre_eV": -1.26, "lower_mark_eV": -3.1, "upper_mark_eV": -0.5}}, "shares_within_0.3_eV_of_the_valence_band_top_percent": {"Br 4p": 47, "Cu 3d": 24, "O 2p": 20, "C 2p": 2, "N 2p": 2, "the rest": 4}, "shares_within_0.3_eV_of_the_conduction_band_bottom_percent": {"Cu 3d": 56, "Br 4p": 26, "O 2p": 11, "C 2p": 1, "H 1s": 1, "N 2p": 1, "the rest": 5}, "shares_of_the_highest_filled_state_percent": {"Br 4p": 43, "Cu 3d": 25, "O 2p": 22, "C 2p": 3, "N 2p": 3, "the rest": 4}, "shares_of_the_lowest_empty_state_percent": {"Cu 3d": 57, "Br 4p": 24, "O 2p": 10, "H 1s": 1, "C 2p": 1, "N 2p": 1, "the rest": 6}}, "structure": {"cell": {"a": 17.216, "b": 5.637, "c": 10.611, "beta": 115.74}, "sites": [["N", "8f", 0.0863, 0.0409, 0.5424], ["H", "8f", 0.0505, 0.3445, 0.4185], ["H", "8f", 0.1085, 0.2708, 0.1576], ["H", "8f", 0.2056, 0.3778, 0.6028], ["H", "8f", 0.2294, 0.0375, 0.7702], ["Cu", "4c", 0.25, 0.25, 0], ["C", "8f", 0.0267, 0.1926, 0.4539], ["C", "8f", 0.0593, 0.1518, 0.088], ["O", "8f", 0.1685, 0.079, 0.5844], ["O", "8f", 0.2295, 0.4615, 0.1302], ["Br", "8f", 0.1138, 0.3575, 0.8188]], "relaxed_in": "r²SCAN+rVV10", "starting_structure": "a measured one from the Crystallography Open Database"}, "ground_state": {"method": "r²SCAN+rVV10", "program": "our DFT code", "energy_above_hull_meV_per_atom": 340, "magnetic_order": "antiferromagnetic"}, "run_times": {"this_property": ["Our DFT code, r²SCAN+rVV10 single point with density of states (84 atoms, 45 k-points, 240-point k-mesh for the density of states, spin-polarised): 9.1 min on 16 vCPUs (AMD EPYC)."]}}